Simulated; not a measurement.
{"formula": "C6H14CuN2O5", "space_group": "C2/c", "property": "effective masses", "method": {"name": "r²SCAN+rVV10 without spin–orbit coupling or phonons, as the bare bands' conductivity masses, averaged over each edge's carriers at 300 K", "program": "The DFT code and BoltzTraP2 26.3.1"}, "notes": ["A carrier's mass is the harmonic mean over directions.", "The distance to the next band is the least at one k-point, among the states within 0.1 eV of the edge.", "The moments are held in their order, which a real crystal may have lost at 300 K. Another order, even of nearly the same energy, can halve or double a heavy mass.", "Values are capped at 50 mₑ. A heavier mass is only rough, and the interpolation's noise can make it far too light.", "Coordinates of k are in the reciprocal axes of the conventional cell.", "The remaining notes are on the crystal's structure and ground state.", "r²SCAN binds monovalent Cu in oxides too weakly against divalent Cu and the metal, by about 0.1 eV for each Cu atom in our test against measurement. So it makes Cu₂O unstable against CuO and Cu, though the real one is stable.", "Without a U, the gap in r²SCAN+rVV10 of a compound with moments on an open d shell can be several times too narrow.", "r²SCAN+rVV10 can choose the wrong magnetic order, or give one to a crystal that really has none."], "caution": "Some of these results are doubtful; see the notes after them.", "values": {"electron_mass_mₑ": 23, "electron_masses_by_direction_mₑ": {"along a": 12, "along b": 20, "normal to the ab plane": "over 50"}, "electron_density_of_states_mass_mₑ": 16, "effective_density_of_conduction_states_at_300_K_per_cm3": 1.6e+21, "conduction_bottom_at": "Γ", "distance_to_the_next_conduction_band_of_its_spin_eV": 1.95, "hole_mass_mₑ": 27, "hole_masses_by_direction_mₑ": {"at 2° from a": 16, "along b": 24, "at 2° from the normal to the ab plane": "over 50"}, "hole_density_of_states_mass_mₑ": 16, "effective_density_of_valence_states_at_300_K_per_cm3": 1.6e+21, "valence_top_at": "zone-boundary point k = (1, 0, 0)", "distance_to_the_next_valence_band_of_its_spin_eV": 0.19}, "structure": {"cell": {"a": 11.906, "b": 9.45, "c": 8.599, "beta": 108.93}, "sites": [["N", "8f", 0.1485, 0.0908, 0.4935], ["H", "8f", 0.0685, 0.2119, 0.7702], ["H", "8f", 0.0697, 0.4502, 0.8869], ["H", "8f", 0.1179, 0.4053, 0.2932], ["H", "8f", 0.1154, 0.3917, 0.4983], ["H", "8f", 0.1348, 0.1358, 0.3807], ["H", "8f", 0.174, 0.1675, 0.5821], ["H", "8f", 0.2288, 0.0751, 0.9101], ["Cu", "4a", 0, 0, 0], ["C", "8f", 0.1329, 0.4626, 0.4087], ["C", "8f", 0.2155, 0.1305, 0.1398], ["C", "8f", 0.2412, 0.0194, 0.0261], ["O", "4e", 0, 0.851, 0.25], ["O", "8f", 0.1092, 0.1371, 0.1436], ["O", "8f", 0.2041, 0.2896, 0.7776]], "relaxed_in": "r²SCAN+rVV10", "starting_structure": "a measured one from the Crystallography Open Database"}, "ground_state": {"method": "r²SCAN+rVV10", "program": "dft", "energy_above_hull_meV_per_atom": 103, "magnetic_order": "antiferromagnetic", "kind_of_order_is_decided_in_this_method": false}, "notes_on_the_results": {"notes": ["The conduction band comes within 0.02 eV of its bottom at the zone-boundary point k = (0.5, 0.5, 0) too.", "Electrons, whose edge lies at Γ: 12.3 mₑ along a, 19.5 along b and 2500 normal to the ab plane, with a harmonic mean of 22.6. Their band comes within 0.02 eV of that edge at the zone-boundary point k = (0.5, 0.5, 0), where the gap counts as direct. Their density-of-states mass, with all bands and valleys, is 16.1 mₑ. At the edge's own wavevector, the next band of its spin lies 1.95 eV higher. Among the states within 0.1 eV of the edge, that vertical distance is no smaller.", "The valence band comes within 0.02 eV of its top at the zone-boundary point k = (0.5, 0.5, 0) too.", "Holes, whose edge lies at the zone-boundary point k = (1, 0, 0): 15.7 mₑ at 2° from a, 23.9 along b and 200 at 2° from the normal to the ab plane, with a harmonic mean of 27.2. Their band comes within 0.02 eV of that edge at the zone-boundary point k = (0.5, 0.5, 0), where the gap counts as direct. Their density-of-states mass, with all bands and valleys, is 15.9 mₑ. At the edge's own wavevector, the next band of its spin lies 0.28 eV lower. Among the states within 0.1 eV of the edge, that vertical distance falls to about 0.19 eV.", "The gap of these bands, 1.91 eV, is well under HSE06's, 4.27, but HSE06 can overstate the gaps of such compounds, so either may be the nearer.", "The remaining notes are on the crystal's structure and ground state.", "The magnetic order is undecided, since the lowest states are too close to rank with confidence.", "The gap depends on the order: in r²SCAN+rVV10 and on the same k-points, another state, with a net moment of 1.0 μB per formula unit, has a gap that is 0.08 eV narrower."], "on_the_method": {"known_error": "We have no test on magnets or on crystals of molecules or on bands as narrow as its electrons' and holes', whose masses depend strongly on the functional, and whose real carriers often hop as small polarons."}}, "run_times": {"this_property": ["r²SCAN+rVV10 single point with band energies, 5 runs (56 atoms, 100 k-points, spin-polarised): from 37 s (bands at 1 k-point) to 99 s (bands at 320 k-points) on 16 vCPUs, summing to 5.7 min.", "BoltzTraP2, band interpolation and Boltzmann transport (56 atoms, 6 bands, 106 irreducible k-points): 5 s on 4 vCPUs (Intel Xeon).", "Together these used 91 vCPU-minutes."]}}